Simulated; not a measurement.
{"property": "how strain changes a point defect's energies", "host": "θ-phase CuAl2", "formula": "CuAl2", "defect": "In on a site of Al", "symbol": "In_Al", "method": "Plane-wave PAW DFT, in a supercell of 96 sites with 6×6×6 k-points, Methfessel–Paxton smearing of 0.2 eV and the defect's own symmetry, at 0 K and without vibrations, dispersion or spin–orbit coupling. It started on that site and was rattled and relaxed, and no other site was searched. PBEsol relaxed the atoms to 0.005 eV/Å without strain, and to 0.01 at each strain of the series. r²SCAN and RPBE each moved the atoms again, without strain. Each method has its own lattice and elastic constants, and its cutoff's middle is 390 eV in PBEsol, 450 eV in r²SCAN and 390 eV in RPBE. Each relaxed cell was searched for lower electronic states of that symmetry. A strained one starts from the unstrained structure and magnetic order, so another form may come lower under strain. Dipoles come from the stress less the perfect supercell's, averaged over the defect's own symmetry.", "known_error": "On about 4×4×4 k-points the main method (PBEsol, or RPBE in Fe, Co and Ni) missed 63 measured volumes of solutes and vacancies in elemental metals by just over 25% of their mean size on average, with every clear sign right, which narrowly fails a mark that was set beforehand. It was worst in iron and for both vacancies that were checked, whose contractions came out about twice the measured ones. No compound was checked. The series' departures from straight lines depend on the k-mesh, and are unsure.", "definitions": "Strain and stress are positive in tension. The conventional cell's a lies along x and its b in the plane of x and y, and tensors are listed as xx, yy, zz, yz, xz and xy. The elastic dipole is minus the formation energy's slope in the strain, with the atoms' chemical potentials fixed. The relaxation volume is that energy's slope in the pressure, where 1 Å³ is 6.24 meV/GPa. It's the crystal's change of volume at a fixed number of sites. An atom's listed neighbours are only its nearest, and may leave out bonds that are over about a tenth longer. Under biaxial strain the crystal is a film on the named plane with a free face, and under uniaxial stress a bar along the named direction with free sides, both by linear elasticity.", "notes": ["In this host the slopes under biaxial strain or uniaxial stress may depend on the k-mesh. In three of eight repeats on a finer k-mesh in non-cubic metals, a single defect's slope under biaxial strain or uniaxial stress moved by 12 to 17%, while its volume held."], "host_crystal": {"space_group": "I4/mcm", "a_b_c_Å": {"PBEsol": [5.999, 5.999, 4.818], "r²SCAN": [6.001, 6.001, 4.8], "RPBE": [6.107, 6.107, 4.913]}, "volume_per_atom_Å3": {"PBEsol": 14.45, "r²SCAN": 14.4, "RPBE": 15.27}, "bulk_modulus_GPa": {"PBEsol": 109, "r²SCAN": 114, "RPBE": 94}, "elastic_constants_in_PBEsol_GPa": {"C11": 186, "C12": 78, "C13": 65, "C33": 194, "C44": 33, "C66": 54}}, "structure_in_PBEsol": {"point_group_within_0.04_Å": "mm2", "in_words": "One In has 4 Cu at 2.65 Å and 1 Al at 2.77 Å, and lies on a site of Al, which in the perfect crystal has 5 neighbours at a mean 2.59 Å.", "nearest_atoms_Å": ["In 0.00 0.00 0.00", "Cu -0.92 2.17 1.22", "Cu -0.92 2.17 -1.22", "Cu 2.17 -0.92 -1.22", "Cu 2.17 -0.92 1.22", "Al -1.96 -1.96 0.00"]}, "Bader_charges_and_volumes_in_PBEsol": "In -0.13 e and 19.9 Å³; the perfect host's Al +0.90 e and 11.9 Å³; the perfect host's Cu -1.81 e and 19.5 Å³", "elastic_dipole_eV": {"PBEsol": [5.0, 5.0, 4.8, 0.0, 0.0, -0.6], "r²SCAN": [5.6, 5.6, 5.4, 0.0, 0.0, -0.5], "RPBE": [5.2, 5.2, 5.1, 0.0, 0.0, -0.6]}, "relaxation_volume_Å3": {"PBEsol": 7.3, "r²SCAN": 7.8, "RPBE": 8.8}, "slopes_of_the_formation_energy": {"meV_per_%_of_biaxial_strain": {"(0 0 1)": {"PBEsol": -68, "r²SCAN": -75, "RPBE": -71}}, "meV_per_%_of_strain_under_uniaxial_stress": {"[1 0 0]": {"PBEsol": -22, "r²SCAN": -24, "RPBE": -23}}}, "agreement_of_the_methods": "Each of the defect's volumes and slopes has 3 methods. Of the 3 that aren't close to zero, they agree on every sign, and their range is a median 9% of the largest size.", "series_in_PBEsol": {"hydrostatic_pressure": {"volume_change_%": [-1.5, 0.0, 1.5], "pressure_GPa": [1.69, 0.0, -1.58], "defect": {"change_in_formation_energy_meV": [76, 0, -73], "mean_distance_from_In_to_its_4_nearest_Cu_Å": [2.639, 2.651, 2.664]}}, "biaxial_strain_on_(0 0 1)": {"strain_%": [-2.0, -1.0, 0.0, 1.0, 2.0], "stress_GPa": [-4.53, -2.26, 0.0, 2.13, 4.16], "volume_change_per_unit_strain": 1.33, "defect": {"change_in_formation_energy_meV": [144, 70, 0, -66, -128], "mean_distance_from_In_to_its_4_nearest_Cu_Å": [2.616, 2.633, 2.651, 2.67, 2.688]}}, "uniaxial_stress_along_[1 0 0]": {"strain_%": [-1.0, 0.0, 1.0], "stress_GPa": [-1.43, 0.0, 1.45], "volume_change_per_unit_strain": 0.44, "defect": {"change_in_formation_energy_meV": [23, 0, -22], "mean_distance_from_In_to_its_4_nearest_Cu_Å": [2.646, 2.651, 2.658]}}}, "run_times": ["PBEsol relaxation, in the DFT code (96 atoms): 20 s on 32 vCPUs (AMD EPYC).", "PBEsol relaxation and search for lower states of the perfect supercell, in the DFT code (96 atoms): 37 s on 32 vCPUs (AMD EPYC).", "PBEsol relaxation and search for lower states, in the DFT code (96 atoms): 232 s on 32 vCPUs (Intel Xeon).", "PBEsol relaxations and searches for lower states under strain of the perfect supercell, in the DFT code, 3 runs (96 atoms): 70 to 139 s each on 32 vCPUs (AMD EPYC).", "PBEsol relaxations and searches for lower states under strain, in the DFT code, 3 runs (96 atoms): 548 to 1,658 s each on 32 vCPUs (AMD EPYC, Intel Xeon).", "r²SCAN relaxation and search for lower states of the perfect supercell, in the DFT code (96 atoms): 51 s on 32 vCPUs (AMD EPYC).", "r²SCAN relaxation and search for lower states, in the DFT code (96 atoms): 396 s on 32 vCPUs (Intel Xeon).", "RPBE relaxation and search for lower states of the perfect supercell, in the DFT code (96 atoms): 33 s on 32 vCPUs (AMD EPYC).", "RPBE relaxation and search for lower states, in the DFT code (96 atoms): 247 s on 32 vCPUs (Intel Xeon)."]}